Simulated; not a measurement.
{"title": "Diffusion of Hf through WC, by W vacancies", "series": ["Guests in WC, on the W site", "Hf in conducting carbides, on a metal's site"], "method": "Plane-wave PAW DFT in our DFT code, in a neutral periodic cell of the ideal crystal, of fixed size, at 0 K, with no zero-point energy or spin–orbit coupling. The learned potential PET-OMat-S 1.0 proposed starting structures, and gives none of the values. r²SCAN relaxed them with quicker settings: a 2×2×2 k-mesh, a smearing of 0.2 eV, coarser grids, larger cores for a host's late metals, and plane waves that fade out around 390 eV. r²SCAN's energies are single points at those structures, on a 6×6×6 mesh (interpolated from a coarser one) with that cutoff at 390 eV and a search for lower electronic and magnetic states, and are extrapolated from a smearing of 0.1 eV to none. PBEsol, RPBE and optB86b-vdW gave single points on the coarse mesh, with spin only where r²SCAN has moments and with those structures stretched to each one's own lattice, and take r²SCAN's correction for the mesh.", "search": "The potential found 16 forms and tried 91 paths between them. r²SCAN then made 15 relaxations, screened the saddles that could matter by single points, and made 5 climbing-image elastic bands, from bent starts. No saddle's vibrations were calculated. The search allows one vacancy, within 5.2 Å of the guest, and at most one host atom on a wrong site, so it leaves out clusters of vacancies. This is diffusion through the perfect lattice, while in a real film grain boundaries are often much faster.", "definitions": "The migration barrier is the highest saddle of the lowest path found on which the guest can travel without end, over the defect's lowest form. The pair has to travel as a whole, so the vacancy must also get round the guest, or leave it and come back. A binding energy is positive where the two attract. The activation energies are the highest saddle over the lone guest on its site, with and without the cost of making the vacancy, and hold at low temperature while few guests are paired. But where a vacancy costs less than the binding energy, most guests on these sites are paired in equilibrium, so the one with equilibrium vacancies counts from the pair, and equals the migration barrier. Clusters aren't allowed for. A guest that prefers another sort of site has to pay that difference too. A removed host atom goes to a reservoir at either of two limits. Each is where the host meets that pure element (body-centred cubic W; diamond) or, if that comes first, where the other element's vacancies cost nothing. Each method has its own limits, which are named as in r²SCAN. These are outer bounds, which ignore antisites, the host's other compounds and any that the guest would form. A relaxation volume is by how much the defect would swell the crystal at a fixed shape (which the bulk modulus also assumes), and directions are on the conventional cell's three axes.", "known_errors": "Against measurements, the main method's activation energies with equilibrium vacancies, taken at a pure element's chemical potential or midway between the two and not at these records' narrower limits, were 51% off on average (2.25 eV, and at worst 101% too high, for Mo in MoSi₂) for 10 cases in TiC, ZrC, NbC, NiAl, MoSi₂, TiSi₂, CoSi₂ and TiN, and 9 were too high. That misses our mark for the values. The other functionals erred alike. The cell's size and the search's limits explain a part. The rest, which wasn't tested, is probably that real samples are off stoichiometry, and diffuse by clusters of defects or along boundaries. So diffusion in a real film may be many decades faster. The barrier wasn't checked apart from the other terms. In tests, a final mesh 1.6 times as dense moved 9 barriers by 0.01 eV on average (0.4% of their size, and 0.03 eV at most), and 21 vacancies' formation energies by 0.03 eV on average (1.4% of their size, and 0.13 eV at most). Cells of twice the size moved 14 barriers by 0.09 eV on average (3.0% of their size, and 0.39 eV at most), and 12 vacancies' formation energies by 0.07 eV on average (2.3% of their size, and 0.29 eV at most). VASP in our DFT code's place moved 7 barriers by 0.01 eV on average (0.3% of their size, and 0.02 eV at most), and 4 vacancies' formation energies by 0.01 eV on average (0.3% of their size, and 0.02 eV at most). The search can miss a lower path or form. Of 53 routes that a test searched again, twice as hard and with other potentials, 4 ended with a saddle or a resting form over 0.1 eV lower, and 2 with one that much higher, by up to 23% of the barrier. Binding energies are less sure in proportion. The denser mesh moved 7 of them by 0.03 eV on average (9% of their size, and 0.06 eV at most), and the larger cells moved 10 by 0.04 eV (10%, and 0.14 eV at most).", "doubts": ["Some of these results are doubtful; see the notes after them."], "host": {"name": "WC", "structure": "WC type", "space_group": "P-6m2 (187)", "r²SCAN lattice constants, Å": [2.913, 2.913, 2.836], "r²SCAN bulk modulus, GPa": 404, "supercell": "128 sites, at least 11.34 Å from their images", "formation energy, eV per atom": {"r²SCAN": -0.23, "PBEsol": -0.25, "RPBE": -0.2, "optB86b-vdW": -0.25}, "r²SCAN mean Bader charges, e": {"W": 1.49, "C": -1.49}, "r²SCAN chemical potentials, in eV from the pure elements'": {"W-rich": {"W": 0.0, "C": -0.46}, "C-rich": {"W": -0.46, "C": 0.0}}}, "values": {"migration barrier, eV": {"r²SCAN": 3.91, "PBEsol": 4.02, "RPBE": 3.79, "optB86b-vdW": 3.91}, "vacancy's formation energy, eV": {"against pure W": {"r²SCAN": 6.5, "PBEsol": 6.75, "RPBE": 6.06, "optB86b-vdW": 6.54}, "W-rich": {"r²SCAN": 6.5, "PBEsol": 6.75, "RPBE": 6.06, "optB86b-vdW": 6.54}, "C-rich": {"r²SCAN": 6.04, "PBEsol": 6.26, "RPBE": 5.66, "optB86b-vdW": 6.05}}, "activation energy with equilibrium vacancies, eV": {"W-rich": {"r²SCAN": 9.78, "PBEsol": 10.2, "RPBE": 9.28, "optB86b-vdW": 9.9}, "C-rich": {"r²SCAN": 9.32, "PBEsol": 9.71, "RPBE": 8.87, "optB86b-vdW": 9.41}}, "binding energy of the lowest pair, eV": {"r²SCAN": 0.63, "PBEsol": 0.56, "RPBE": 0.58, "optB86b-vdW": 0.55}, "activation energy at a fixed concentration of vacancies, eV": {"r²SCAN": 3.28, "PBEsol": 3.45, "RPBE": 3.21, "optB86b-vdW": 3.36}, "r²SCAN binding energy of a pair 5.05 Å apart, partly with the quicker settings, eV": 0.24, "the path's highest hop that moves the guest": {"in which": "the guest moves 2.75 Å", "its top over the lowest pair, eV": {"r²SCAN": 2.19, "PBEsol": 2.25, "RPBE": 2.13, "optB86b-vdW": 2.23}}, "directions": "That barrier is for travel within the (0 0 1) plane or any equivalent. A vacancy that goes further than 5.2 Å from the guest wasn't tried, and might open more directions at that barrier.", "migration barrier in all three dimensions (an upper bound), eV": {"r²SCAN": 4.04, "PBEsol": 4.06, "RPBE": 3.86, "optB86b-vdW": 3.97}, "agreement": "r²SCAN, PBEsol, RPBE and optB86b-vdW put the migration barrier from 3.79 to 4.02 eV, a spread of 6% of r²SCAN's value."}, "rates": {"about": "Each is log₁₀ of a rate in s⁻¹, as ν exp(−E/kT) with that functional's energy. ν is 3.6 THz, the frequency in a sine-shaped well of the limiting hop's r²SCAN height, length and mass. That leaves out the entropy and the number of equivalent hops, which can add two or more decades, and an error of 0.1 eV is 0.75 decades at 400 °C.", "one pair's passages over the highest saddle": {"100 °C": {"r²SCAN": -40.3, "PBEsol": -41.7, "RPBE": -38.7, "optB86b-vdW": -40.3}, "400 °C": {"r²SCAN": -16.7, "PBEsol": -17.5, "RPBE": -15.8, "optB86b-vdW": -16.7}, "800 °C": {"r²SCAN": -5.8, "PBEsol": -6.3, "RPBE": -5.3, "optB86b-vdW": -5.8}}}, "the lowest form, in r²SCAN": {"form": "The guest is on a site of W, 0.08 Å from its centre. Empty site: W (2.8 Å from the guest).", "guest's nearest atoms' distances, Å": {"C": [2.22, 2.22, 2.28, 2.28, 2.29, 2.29], "W": [2.84, 2.84, 2.84]}, "guest's Bader charge, e": 1.93, "guest's Bader volume, Å³": 10.6, "guest's moment, μB": 0.0, "relaxation volume, Å³": 1.9, "atoms around the guest (x y z from it, Å)": "C 1.33 -0.93 -1.52; C 1.33 -0.93 1.52; C -0.07 1.75 1.46; C -0.07 1.75 -1.46; C -1.56 -0.84 -1.46; C -1.56 -0.84 1.46; W 1.37 -2.49 0.00; W -0.08 0.01 -2.84; W -0.08 0.01 2.84; W -1.54 -2.51 0.00; W 1.41 2.59 0.00; W -1.54 2.56 0.00; W -3.00 0.02 0.00"}, "the highest saddle, in r²SCAN": {"on a hop in which": "an atom of W moves 2.84 Å", "that atom's nearest atoms' distances, Å": {"C": [1.96, 1.96, 2.43, 2.44, 2.48, 2.48], "W": [2.47]}, "guest's nearest atoms' distances, Å": {"C": [2.22, 2.22, 2.28, 2.28, 2.29, 2.3], "W": [2.85, 2.85, 2.85]}, "guest's Bader charge, e": 1.93, "guest's Bader volume, Å³": 10.5, "guest's moment, μB": 0.0, "relaxation volume, Å³": 4.6, "atoms around the guest (x y z from it, Å)": "C 1.30 -0.94 -1.53; C 1.30 -0.94 1.53; C -0.11 1.76 -1.46; C -0.11 1.76 1.46; C -1.55 -0.85 -1.46; C -1.55 -0.85 1.46; W -0.10 0.00 2.84; W -0.10 0.00 -2.84; W 1.35 -2.51 0.00; W 1.33 2.61 0.00; W -1.54 -2.53 0.00; W -2.96 0.01 0.00; W -1.57 2.56 0.00"}, "path": {"about": "Energies here are r²SCAN's with the quicker settings, over form A, which is the lowest with the final ones. These hops can be repeated without end, and each round advances the guest by 2.52 Å along [1 -1 0] on average.", "forms": {"A": {"energy, eV": 0.0, "form": "The guest is on a site of W, 0.08 Å from its centre. Empty site: W (2.8 Å from the guest)."}, "B": {"energy, eV": 0.4, "form": "The guest is on a site of W, 0.01 Å from its centre. Empty site: W (5.0 Å from the guest)."}}, "hops": [{"from": "A", "to": "B", "in which": "an atom of W moves 2.84 Å", "top, eV": 3.9}, {"from": "B", "to": "A", "in which": "an atom of W moves 2.84 Å", "top, eV": 3.9}, {"from": "A", "to": "A", "in which": "an atom of W moves 2.89 Å", "top, eV": 3.66}, {"from": "A", "to": "A", "in which": "the guest moves 2.75 Å", "top, eV": 2.14}]}, "notes_on_the_results": {"doubts": ["In r²SCAN the guest and a vacancy on the W sites still attract by 0.24 eV when 5.05 Å apart. If that comes from the cell's size, that site's solution, binding and activation energies are off by up to as much."]}, "run_times": ["r²SCAN relaxation of the perfect supercell, in our DFT code (128 atoms): 47 s on 16 vCPUs (AMD EPYC).", "r²SCAN single points at the full cutoff, on the fine mesh with a search for lower electronic states, and on the coarse mesh, in our DFT code, 2 runs (127 to 128 atoms): 577 to 744 s each on 16 vCPUs (AMD EPYC).", "single points in PBEsol, RPBE, optB86b-vdW, in our DFT code, 2 runs (127 to 128 atoms): 96 to 97 s each on 8 vCPUs (AMD EPYC).", "relaxations of a reference crystal or molecule in each functional, in our DFT code, 8 runs (1 to 8 atoms): 4 to 17 s each on 8 vCPUs (AMD EPYC).", "a search for forms and paths with the learned potential PET-OMat-S 1.0, which only proposes structures (127 atoms): 1,230 s on 8 vCPUs (AMD EPYC).", "a stretch of the search for the lowest path, which is many r²SCAN relaxations and elastic bands, in our DFT code (127 atoms): 112 s on one H100.", "r²SCAN single points at the full cutoff, on the fine mesh with a search for lower electronic states, and on the coarse mesh, in our DFT code, 6 runs (127 to 128 atoms): 27 to 40 s each on one H100.", "single points in PBEsol, RPBE, optB86b-vdW, in our DFT code, 2 runs (127 to 128 atoms): 17 to 29 s each on one H100.", "a search for single sites' forms with the learned potential PET-OMat-S 1.0, which only proposes structures, 2 runs (127 to 128 atoms): 86 to 351 s each on 4 vCPUs (AMD EPYC).", "r²SCAN relaxations of one site, in our DFT code, 2 runs (127 to 128 atoms): 47 to 68 s each on 8 vCPUs (AMD EPYC)."]}